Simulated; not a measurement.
{"formula": "ScMgIrPt", "space_group": "P4mm", "property": "plasma frequency and Fermi velocity", "method": {"name": "r²SCAN", "program": "The DFT code and BoltzTraP2 26.3.1", "known_error": "In our tests on 28 metals, its plasma frequencies missed the measured ones by 13% in the median and were mostly too high, most of all in the magnets Fe and FeSn, at 1.7 and 2.6 times the measured."}, "notes": ["BoltzTraP2 interpolated the bands from 720 irreducible k-points. The sums over the Fermi surface are at 300 K, without spin–orbit coupling. The plasma frequency is Drude's, unscreened. All electrons are taken to have one mean free path λ, which isn't calculated. Correlations that make electrons heavier are left out."], "structure": {"cell": {"a": 3.227, "c": 6.165}, "sites": [["Sc", "1a", 0, 0, 0], ["Mg", "1a", 0, 0, 0.4908], ["Ir", "1b", 0.5, 0.5, 0.2469], ["Pt", "1b", 0.5, 0.5, 0.7382]], "relaxed_in": "r²SCAN", "starting_structure": "a calculated one from the Open Quantum Materials Database"}, "values": {"plasma_frequency_eV": 3.42, "rms_fermi_velocity_1e5_m_per_s": 6.02, "resistivity_times_mean_free_path_1e-16_ohm_m2": 27.4, "lowest_plasma_frequency_eV": 3.12, "highest_plasma_frequency_eV": 3.94, "resistivity_times_mean_free_path_along_best_axis_1e-16_ohm_m2": 19.9, "resistivity_times_mean_free_path_along_worst_axis_1e-16_ohm_m2": 33.7}, "ground_state": {"method": "r²SCAN", "program": "dft", "energy_above_hull_meV_per_atom": 31, "magnetic_order": "none"}, "notes_on_the_results": {"notes": ["The plasma frequency is 3.12 eV in the ab plane and 3.94 along c, with a root mean square of 3.42. On their own k-mesh, these sums have 0.20 states per eV and atom at the Fermi level.", "The resistivity times λ is 33.7 × 10⁻¹⁶ Ω m² in the ab plane and 19.9 along c, with a harmonic mean of 27.4."]}, "run_times": {"this_property": ["r²SCAN single point with band energies, 5 runs (4 atoms, 648 k-points): from 10 s (bands at 126 k-points) to 20 s (bands at 720 k-points) on 4 vCPUs (AMD EPYC), summing to 74 s.", "BoltzTraP2, band interpolation and Boltzmann transport, 3 runs (4 atoms, 4 bands): from 8 s (126 irreducible k-points) to 14 s (720 irreducible k-points) on 4 vCPUs (AMD EPYC), summing to 32 s.", "Together these used 7.1 vCPU-minutes."]}}